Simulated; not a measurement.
{"formula": "ZrSe2", "space_group": "P-3m1", "property": "point defect", "of": {"defect": "F on Se's site"}, "method": {"name": "DD-RSH-CAM supercell at one k-point, with the atoms held where r²SCAN+rVV10 left them after a search in PBEsol, and corrected for its size", "program": "VASP 6.6.1, with our DFT code for the band gap and the permittivities, and pydefect 0.10.1 for the correction", "known_error": "Seventeen donors' levels were 0.19 eV from measured ones on average, but the six deeper than 0.1 eV were 0.4 off and the worst 1.7."}, "notes": ["Charges from +1 to −1 were calculated, in a supercell of 54 atoms whose images lie 11.4 Å apart. There, at one mean-value k-point, away from Γ, VASP relaxed seven defect structures with PBEsol, and then, with r²SCAN+rVV10, the best at each charge that the defect held. A relaxation stops, often at its first step in the second functional, once it is predicted to gain under 4 meV more in the first or 8 meV in the second, and that gain is counted. One that runs out of steps may have up to 50 meV left. The size correction (after Kumagai and Oba) uses a static permittivity of 7 to 58 by axis.", "A DX centre isn't ruled out, since the search has missed that deep state of charge −1 in other such donors. Only the nearest neighbours are listed, so longer bonds may be left out.", "A shallow level's depth isn't the hybrid's own, since the model takes its mass and permittivity from the study in r²SCAN."], "caution": "Some of these results are doubtful; see the notes after them.", "structure": {"cell": {"a": 3.788, "c": 6.183}, "sites": [["Zr", "1a", 0, 0, 0], ["Se", "2d", "1/3", "2/3", 0.2537]], "relaxed_in": "r²SCAN+rVV10", "starting_structure": "a calculated one from the Materials Project"}, "values": {"host_band_gap_eV": 0.99, "stable_charges": [1, 0], "further_charges_may_be_stable": true, "transition_levels": [{"charges": "+1/0", "above_valence_band_eV": 0.99, "below_conduction_band_eV": 0.0, "kind": "shallow donor"}]}, "ground_state": {"method": "r²SCAN+rVV10", "program": "our DFT code", "energy_above_hull_meV_per_atom": 0, "magnetic_order": "none"}, "notes_on_the_results": {"notes": ["VASP then ran DD-RSH-CAM on two of the defect's structures and on the perfect cell, with the atoms held. Those are the states that were stable in r²SCAN or might become so, and the hybrid hasn't tested any other charge. The valence-band top is the perfect cell's highest level, moved by r²SCAN's step from its k-point to the true top, and the gap of 1.0 eV is DD-RSH-CAM's by our DFT code. DD-RSH-CAM's share of exact exchange falls from 100% at short range to 9% at long range, which is the inverse of the crystal's electronic permittivity, and is half way between at 0.4 Å. Where a band edge is made of d levels whose shell isn't full, DD-RSH-CAM's gap can be far too wide: by 1 to 3 eV in the monoxides from MnO to NiO (Liu et al., 2020, J. Phys.: Condens. Matter 32, 015502). In our tests it is 0.7 eV too wide in TiO₂, whose shell is empty, and in LiCoO₂, whose cobalt has no moment, it is 6.5 eV where HSE06 gives 4.2.", "As the Fermi level rises through the gap, the defect's charge goes from +1 to 0. (+1/0) is shallow: no deeper state of its electron was found, and a hydrogen-like model with a calculated band mass of 0.53 free-electron masses binds it by under 0.01 eV. No negative state was found to be stable in the gap.", "Counting from the valence-band top, the study from r²SCAN+rVV10's energies, in HSE06's gap of 1.0 eV, has (+1/0) shallow, under 0.01 eV from the conduction-band bottom by a hydrogen-like model.", "At a charge of +1, it has 3 Zr at 2.33 to 2.39 Å, where Se had 3 Zr at 2.69 Å, and lies 0.8 Å off the site.", "In DD-RSH-CAM some of the charge is in a band at a charge of 0, so that state is left out.", "These further numbers aren't settled. A state at a charge of 0 isn't counted, since some of the charge is in a band. If it is counted, then by DD-RSH-CAM's own states, at +1 and 0, (+1/0) lies 0.08 eV inside the conduction band. The energy of so spread an electron depends on the cell. At its one k-point, the perfect crystal's lowest empty level lies 0.33 eV above the conduction-band bottom, and the electron gains up to 0.16 eV by exchange with itself.", "The remaining notes are on the crystal's structure and ground state.", "At its size, the gap in r²SCAN+rVV10 is typically 20 to 40% too narrow, by our tests, and can be under half the real one."]}, "run_times": {"this_property": ["Our DFT code, r²SCAN DFPT permittivity and Born charges with their ground state (3 atoms, 320 k-points, 1,352-point k-mesh for the density and further k-points of its own for the field's response): 72 s on 4 vCPUs (Intel Xeon).", "Our DFT code, RPA@r²SCAN dielectric matrix at one q-point with its ground state (3 atoms, 9 k-points, 690 empty bands, 150 eV screening cutoff): 5 s on 4 vCPUs (Intel Xeon).", "Our DFT code, DD-RSH-CAM single point (3 atoms, 240 k-points): 16 s on 16 vCPUs (AMD EPYC).", "Our DFT code, DD-RSH-CAM's screened stand-in single point with band energies (3 atoms, 240 k-points, bands at 3 k-points): 32 s on 16 vCPUs (AMD EPYC).", "Our DFT code, r²SCAN single point, 2 runs (3 atoms): 5 s (144 k-points) and 7 s (576 k-points) on 4 vCPUs (Intel Xeon).", "Our DFT code, r²SCAN single point with band energies, 4 runs (3 atoms): from 4 s (320 k-points, bands at 12 k-points) to 9 s (320 k-points, bands at 33 k-points) on 4 vCPUs, summing to 25 s.", "Our DFT code, HSE06 single point with band energies (3 atoms, 240 k-points, bands at 3 k-points): 26 s on 16 vCPUs (AMD EPYC).", "Our DFT code, r²SCAN DFPT Γ-point phonons, permittivity and Born charges with their ground state (3 atoms, 320 k-points, 1,352-point k-mesh for the density and further k-points of its own for the field's response): 45 s on 4 vCPUs (AMD EPYC).", "pydefect, finite-size charge corrections, 9 runs: 2 to 3 s each on 4 vCPUs, summing to 22 s.", "Its runs, timed or not, include those on the perfect crystal, and the semilocal search for the defect's structures."]}}